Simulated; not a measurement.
{"formula": "FeS2", "space_group": "Pnnm", "property": "Seebeck coefficient against doping and temperature", "of": {"carriers": "holes"}, "method": {"name": "Boltzmann equation at a constant relaxation time, on HSE06's bands with spin–orbit coupling, as our own script fitted them to its levels and r²SCAN's", "program": "The DFT code and BoltzTraP2 26.3.1"}, "notes": ["BoltzTraP2 interpolated the bands from 359 k-points that symmetry leaves distinct, and misses further points near the edges by about 4 meV.", "Each mass is that of one parabolic band with as many holes and the same conductivity or Seebeck coefficient.", "The values without an axis are for grains of all orientations side by side.", "While one sign of carrier conducts, the coefficient depends on how the relaxation time changes with energy, and not on its length. The second set of values has scattering in proportion to the density of states, which in doped crystals missed measurements by more, nearly always falling short, and sometimes had the wrong sign.", "Doping only moves the Fermi level in the static crystal's bands, which is crude at 10²¹ per cm³. Phonon drag and polarons are left out, and whether the crystal can be so doped or so heated isn't calculated.", "The remaining notes are on the crystal's structure and ground state.", "The gap in r²SCAN is typically 20 to 30% too narrow, by our tests."], "caution": "Some of these results are doubtful; see the notes after them.", "structure": {"cell": {"a": 4.431, "b": 5.401, "c": 3.379}, "sites": [["Fe", "2a", 0, 0, 0], ["S", "4g", 0.201, 0.3778, 0]], "relaxed_in": "r²SCAN", "starting_structure": "a measured one from the Crystallography Open Database"}, "values": {"net_doping_per_cm3": [1e+18, 1e+19, 1e+20, 1e+21], "seebeck_coefficient_microvolt_per_K": {"300 K": [498, 303, 128, 38], "600 K": [594, 397, 209, 81], "900 K": [662, 464, 273, 126]}, "seebeck_coefficient_with_scattering_by_density_of_states_microvolt_per_K": {"300 K": [443, 250, 84, 0], "600 K": [532, 334, 148, 11], "900 K": [586, 388, 195, 34]}, "seebeck_coefficient_by_axis_microvolt_per_K": {"a": {"300 K": [496, 301, 125, 37], "600 K": [591, 393, 205, 75], "900 K": [654, 456, 264, 112]}, "b": {"300 K": [503, 308, 136, 44], "600 K": [607, 410, 222, 92], "900 K": [679, 482, 290, 142]}, "c": {"300 K": [498, 302, 126, 33], "600 K": [590, 393, 204, 79], "900 K": [659, 461, 270, 132]}}, "conductivity_over_relaxation_time_1e18_per_ohm_m_s": {"300 K": [0.042, 0.42, 4.0, 27], "600 K": [0.037, 0.37, 3.5, 26], "900 K": [0.032, 0.31, 3.0, 23]}, "conductivity_over_relaxation_time_by_axis_1e18_per_ohm_m_s": {"a": {"300 K": [0.059, 0.58, 5.4, 36], "600 K": [0.05, 0.5, 4.7, 33], "900 K": [0.042, 0.42, 4.0, 29]}, "b": {"300 K": [0.027, 0.27, 2.6, 22], "600 K": [0.025, 0.25, 2.5, 21], "900 K": [0.023, 0.23, 2.3, 19]}, "c": {"300 K": [0.041, 0.41, 3.8, 24], "600 K": [0.035, 0.35, 3.3, 23], "900 K": [0.03, 0.29, 2.8, 21]}}, "fermi_level_below_the_valence_band_top_eV": {"300 K": [-0.09, -0.02, 0.06, 0.27], "600 K": [-0.23, -0.11, 0.03, 0.25], "900 K": [-0.4, -0.22, -0.04, 0.22]}, "conductivity_mass_in_electron_masses": {"300 K": [0.67, 0.67, 0.71, 1.0], "600 K": [0.76, 0.76, 0.8, 1.1], "900 K": [0.89, 0.9, 0.93, 1.2]}, "seebeck_mass_in_electron_masses": {"300 K": [1.0, 1.0, 1.1, 1.3], "600 K": [1.1, 1.1, 1.1, 1.4], "900 K": [1.2, 1.2, 1.3, 1.6]}, "highest_power_factor_over_relaxation_time_1e10_W_per_m_K2_s": {"300 K": 6.5, "600 K": 17, "900 K": 37}, "doping_at_that_power_factor_per_cm3": {"300 K": 9e+19, "600 K": 3e+20, "900 K": 1e+21}, "seebeck_coefficient_at_that_power_factor_microvolt_per_K": {"300 K": 138, "600 K": 134, "900 K": 126}, "gap_of_these_bands_eV": 2.24}, "ground_state": {"method": "r²SCAN", "program": "dft", "energy_above_hull_meV_per_atom": 0, "magnetic_order": "none"}, "notes_on_the_results": {"notes": ["The bands are r²SCAN's, corrected by a fit to HSE06's own levels at 100 k-points. Near the edges the fit misses a point that is left out of it by about 17 meV, on average.", "The bands have a gap of 2.24 eV, against a gap of 1.32 eV in r²SCAN with spin–orbit coupling.", "Within 0.3 eV of their top, the valence bands have maxima at a point near k = (0.4, 0, 0) (2 valleys). Here k is in the reciprocal axes of the conventional cell. Near the conduction band's bottom the fit misses one of HSE06's own levels by 30 meV. Valleys with a barrier of under 15 meV between them count as one.", "The highest power factor is sought among the dopings of 10¹⁷ to 10²¹ per cm³ that give the coefficient the carriers' own sign, and leave the Fermi level within 0.5 eV of the gap. At 900 K it is still rising at one of those limits."], "on_the_method": {"known_error": "In our only tests with gaps over 1 eV in r²SCAN, on three oxides and TiCoSb, whose gaps reach 2.2 eV, it fell short of all 14 measured coefficients, typically by a third."}}, "run_times": {"this_property": ["r²SCAN+SOC single point with band energies, 4 runs (6 atoms, 120 k-points): from 8 s (bands at 96 k-points) to 12 s (bands at 150 k-points) on 16 vCPUs (AMD EPYC), summing to 39 s.", "r²SCAN+SOC single point with band energies, 4 runs (6 atoms, 120 k-points): from 9 s (bands at 4 k-points) to 17 s (bands at 50 k-points) on 4 vCPUs (AMD EPYC), summing to 49 s.", "Gaussian-process model of a hybrid's correction to the bands, 5 runs: 2 to 3 s each on 4 vCPUs (AMD EPYC), summing to 11 s.", "HSE06+SOC single point with band energies, 4 runs (6 atoms, 108 k-points, light settings): from 48 s (bands at 17 k-points) to 59 s (bands at 21 k-points) on 16 vCPUs (AMD EPYC), summing to 3.6 min.", "BoltzTraP2, band interpolation and Boltzmann transport (6 atoms, 8 bands, 359 irreducible k-points): 8 s on 4 vCPUs (Intel Xeon).", "BoltzTraP2, band interpolation and search for valleys (6 atoms, 8 bands, 359 irreducible k-points): 4 s on 4 vCPUs (Intel Xeon).", "Together these used 73 vCPU-minutes."]}}